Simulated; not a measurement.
{"formula": "MnFeRu2", "space_group": "P4/mmm", "property": "electric field gradients and quadrupole couplings", "method": {"name": "r²SCAN", "program": "dft", "known_error": "In our tests on 74 crystals, none a known magnet or with a U, 83 quadrupole couplings lay typically 10% from the measured ones, but small ones can be far off, and in four salts with nearly degenerate d orbitals Fe's Mössbauer splittings were mostly 1.6 to 3 times too large."}, "notes": ["The gradients are for atoms at rest. Vzz is the tensor's principal value of largest size. A coupling is the size of eQVzz/h, for the isotope's tabulated quadrupole moment Q (Stone, IAEA, INDC(NDS)-0833, 2021).", "The remaining notes are on the crystal's structure and ground state.", "r²SCAN puts the magnetic metals Cr, Fe and Co too low in energy beside many of their compounds, so one that has been made can seem unstable, most of all where that element is among its competing phases.", "r²SCAN can give a metal moments that are too large, or that the real one lacks, and can choose the wrong order."], "caution": "Some of these results are doubtful; see the notes after them.", "structure": {"cell": {"a": 4.197, "c": 3.003}, "sites": [["Mn", "1a", 0, 0, 0], ["Fe", "1c", 0.5, 0.5, 0], ["Ru", "2e", 0, 0.5, 0.5]], "relaxed_in": "r²SCAN", "starting_structure": "a calculated one from the Alexandria database"}, "values": {"sites": {"Mn": {"Vzz_1e21_V_per_m2": -0.08, "asymmetry": 0.65, "Vzz_axis": "at right angles to c", "isotope": "55Mn", "quadrupole_coupling_size_MHz": 0.651, "highest_NQR_line_MHz": 0.182}, "Fe": {"Vzz_1e21_V_per_m2": 1.24, "asymmetry": 0.76}, "Ru": {"Vzz_1e21_V_per_m2": 1.02, "asymmetry": 0.05, "isotope": "101Ru", "quadrupole_coupling_size_MHz": 11.4, "highest_NQR_line_MHz": 3.42}}}, "ground_state": {"method": "r²SCAN", "program": "dft", "energy_above_hull_meV_per_atom": 39, "magnetic_order": "antiferromagnetic"}, "notes_on_the_results": {"notes": ["At Mn, a coarser mesh of k-points changes the gradient by 41%.", "By Löwdin's projections, Mn's d orbitals hold 5.53 electrons, and dxy + dx²−y² − (dxz + dyz)/2 − dz² is 0.00, with z along the axis of Vzz. These counts move charge from anions to cations, so they compare only between sites with like neighbours, and to about 0.03 electron. A positive imbalance makes Vzz more positive, but uneven p orbitals, which aren't counted, often outweigh it.", "At Fe and Ru, a coarser mesh of k-points may change the gradient by up to a quarter, or by 0.04 × 10²¹ V/m² where it is small.", "The gradients are those of the magnetic state, whose order, uneven filling of the orbitals or slight distortion can give a site a gradient or an asymmetry that the structure's symmetry forbids. Where it makes a site's atoms differ, the largest is given. Vzz runs from +0.99 to +1.02 at Ru. An NQR line leaves out the hyperfine field of that order, which would split it.", "The remaining notes are on the crystal's structure and ground state.", "The crystal's relaxation moved far from the starting structure."]}, "run_times": {"this_property": ["r²SCAN single point with electric field gradients, 2 runs (16 atoms, spin-polarised): 32 s (384 k-points) and 76 s (960 k-points) on 16 vCPUs (AMD EPYC).", "r²SCAN single point (16 atoms, 1,024 k-points, spin-polarised): 95 s on 16 vCPUs (AMD EPYC).", "Together these used 54 vCPU-minutes."]}}